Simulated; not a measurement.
{"formula": "Sb2S3", "space_group": "Pnma", "property": "sound speeds, the Debye temperature, and rough estimates of the thermal conductivity", "method": {"name": "Christoffel's equation for sound, starting from the crystal as relaxed in BLYP", "program": "dft", "in_general": "The elastic constants, from strained cells in the ground state's own method, give the speeds and the Debye temperature. Cahill's model gives the conductivity of a glass, and Slack's formula a rough one for the crystal, with no scattering calculated and the anharmonicity guessed from Poisson's ratio. In our test on 51 measured crystals, with r²SCAN's elastic constants, Slack's was typically off by a factor of 2.6, either way. The ground state's own program gives the stresses. Our own scripts fit the elastic constants to them, and apply the published formulas."}, "caution": "Some of these results are doubtful; see the notes after them.", "values": {"longitudinal_sound_speed_of_a_polycrystal_in_km/s": null, "shear_sound_speed_of_a_polycrystal_in_km/s": null, "Debye_mean_of_the_sound_speeds_in_km/s": null, "highest_sound_speed_in_any_direction_in_km/s": null, "lowest_sound_speed_in_any_direction_in_km/s": null, "acoustic_impedance_of_a_polycrystal_in_MRayl": null, "Debye_temperature_from_the_elastic_constants_in_K": null, "least_lattice_thermal_conductivity_at_300_K_by_Cahill's_model_in_W/(m_K)": null, "lattice_thermal_conductivity_at_300_K_by_Slack's_formula_in_W/(m_K)": null}, "structure": {"cell": {"a": 14.293, "b": 3.951, "c": 11.759}, "sites": [["Sb", "4c", 0.0455, 0.25, 0.1676], ["Sb", "4c", 0.3814, 0.25, 0.9651], ["S", "4c", 0.0398, 0.25, 0.6214], ["S", "4c", 0.1757, 0.25, 0.3178], ["S", "4c", 0.3817, 0.25, 0.5574]], "relaxed_in": "BLYP", "starting_structure": "a measured one from the Crystallography Open Database"}, "notes_on_the_results": {"notes": ["Sound, from the elastic constants by the DFT code's BLYP: there are no speeds to give.", "Elastic constants in GPa (atoms relaxed under strains of about 1%, x along a and y in the plane of a and b): C₁₁ = 1.7, C₁₂ = 1.4, C₁₃ = 1.4, C₂₂ = 59.8, C₂₃ = 7.4, C₃₃ = 10.9, C₄₄ = 12.5, C₅₅ = 2.3, C₆₆ = −1.2.", "The crystal is mechanically unstable, and has no moduli: the strain ε₆ lowers its energy. That strain's stiffness is so near zero that a small error could reverse this."], "on_the_method": {"caveats": ["Its layers, chains or molecules are all but unbound in this functional, so its volume probably depends on where the relaxation stopped."]}}, "run_times": {"this_calculation": ["BLYP relaxation in a fixed cell for the elastic constants, 7 runs (20 atoms, 32 k-points): from 21 s (1 step) to 2.0 min (7 steps) on 16 vCPUs (Intel Xeon), summing to 7.7 min."]}}